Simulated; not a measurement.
{"material": "amorphous Sr₀.₆La₀.₄O₀.₈₇N₀.₂₂ on GaN", "family": "amorphous insulators on GaN and silicon carbide", "design": {"channel": "GaN", "host": "Sr", "guest": "La", "share": 0.4, "nitrogen": 0.2}, "what": "one periodic stack of amorphous Sr₀.₆La₀.₄O₀.₈₇N₀.₂₂ and GaN(0001), with two interfaces", "formula": "Ga120La20Sr30H18N132O51", "method": "Quenched from the melt with the learned potential PET-MAD, and partly relaxed in r²SCAN with the channel's inner planes held. The barriers use this stack's line-up, HSE06 edges for the channel, and dielectric-dependent PBE0 edges for the vibrating glass. The channel is two mirrored halves, whose backs are capped with hydrogen and face each other across a gap.", "check_against_measurements": {"summary": "Barriers for holes were compared with 18 photoemission values from three groups, mostly of simple oxides on GaN. A change of insulator within one group's values was 0.63 eV off, against 1.03 eV for predicting no change, but among the metal oxides alone it was hardly better than predicting no change. Barriers for electrons failed the same check (1.6 eV off, no better than no change), and oxynitrides, the interface's own dipole and the other properties are unchecked.", "properties": {"barrier for holes": {"bar": "missed, with an error in a change of 0.63 eV, where 0.5 was allowed and predicting no change gives 1.03", "least_change_taken_as_resolved": "0.65 eV"}}, "failed": {"barrier for electrons": "an error in a change of 1.63 eV, against a bar of 0.50 and 1.60 for predicting no change"}}, "known_limit": "Against 12 measured cases on GaN and SiC, ten of this method's conduction edges were within about 0.8 eV, as often high as low. MgO's was about 3 eV too low, and that of an oxide of Al and Ti 1.5 eV too high. So a change in the barrier for electrons between insulators was no better than predicting none.", "caveats": ["By our own rule, a cell is partly crystallised if its cations' strongest Bragg peak is over half a perfect crystal's. Glassy ones have 0.15 to 0.4 of it, and some lie between.", "The hybrid's gaps of these glasses can miss those of real films by about 2 eV either way. Silica's is 9.9 eV against a measured 8.9 (Afanas'ev and Stesmans, 2000), and MgO's barriers on GaN are 2.3 eV for holes and 0.1 for electrons, against a measured 1.2 and 2.8 (Supardan and colleagues, 2019)."], "quench_ps": 13.8, "partly_crystallised": false, "strongest_bragg_peak_of_the_cations": 0.192, "barriers_ev": {"electrons": 0.933, "holes": -1.656}, "r2scan_gap_at_one_k_point_ev": 0.149, "largest_force_left_ev_angstrom": 0.214, "structure_from_learned_potential": {"lattice_angstrom": [[9.567, 5.524, 0.0], [-9.567, 5.524, 0.0], [0.0, 0.0, 54.488]], "sites_fractional": [["Ga", 0.0166, 0.5015, 0.5127], ["Ga", 0.1658, 0.841, 0.5075], ["Ga", 0.0038, 0.0057, 0.5196], ["Ga", 0.1681, 0.3535, 0.5137], ["Ga", 0.3122, 0.647, 0.5138], ["Ga", 0.3354, 0.1796, 0.5173], ["Ga", 0.5068, 0.5095, 0.5172], ["Ga", 0.6644, 0.8341, 0.5151], ["Ga", 0.4803, 0.9839, 0.5168], ["Ga", 0.6746, 0.3323, 0.5188], ["Ga", 0.8437, 0.6613, 0.5155], ["Ga", 0.8291, 0.1623, 0.5065], ["N", 0.1674, 0.6765, 0.5005], ["N", 0.3323, 0.0106, 0.5033], ["N", 0.1664, 0.1772, 0.5054], ["N", 0.3424, 0.5013, 0.5015], ["N", 0.4888, 0.8217, 0.5042], ["N", 0.5089, 0.3402, 0.5054], ["N", 0.6769, 0.671, 0.5046], ["N", 0.8345, 0.9972, 0.5032], ["N", 0.6556, 0.1549, 0.5046], ["N", 0.8412, 0.4945, 0.5035], ["N", 0.9982, 0.8387, 0.5031], ["N", 0.9945, 0.3279, 0.5004], ["Ga", 0.1672, 0.6671, 0.4651], ["Ga", 0.3355, 0.0039, 0.4667], ["Ga", 0.1665, 0.1676, 0.4685], ["Ga", 0.3357, 0.5001, 0.4664], ["Ga", 0.4987, 0.8317, 0.4678], ["Ga", 0.5014, 0.3351, 0.4687], ["Ga", 0.6673, 0.6663, 0.4681], ["Ga", 0.8341, 0.9969, 0.4667], ["Ga", 0.6626, 0.1661, 0.4672], ["Ga", 0.8334, 0.4988, 0.4676], ["Ga", 0.9971, 0.8338, 0.4668], ["Ga", 0.0011, 0.3339, 0.465], ["N", 0.0, 0.5, 0.4555], ["N", 0.1667, 0.8333, 0.4555], ["N", 0.0, 0.0, 0.4555], ["N", 0.1667, 0.3333, 0.4555], ["N", 0.3333, 0.6667, 0.4555], ["N", 0.3333, 0.1667, 0.4555], ["N", 0.5, 0.5, 0.4555], ["N", 0.6667, 0.8333, 0.4555], ["N", 0.5, 0.0, 0.4555], ["N", 0.6667, 0.3333, 0.4555], ["N", 0.8333, 0.6667, 0.4555], ["N", 0.8333, 0.1667, 0.4555], ["Ga", 0.0, 0.5, 0.4196], ["Ga", 0.1667, 0.8333, 0.4196], ["Ga", 0.0, 0.0, 0.4196], ["Ga", 0.1667, 0.3333, 0.4196], ["Ga", 0.3333, 0.6667, 0.4196], ["Ga", 0.3333, 0.1667, 0.4196], ["Ga", 0.5, 0.5, 0.4196], ["Ga", 0.6667, 0.8333, 0.4196], ["Ga", 0.5, 0.0, 0.4196], ["Ga", 0.6667, 0.3333, 0.4196], ["Ga", 0.8333, 0.6667, 0.4196], ["Ga", 0.8333, 0.1667, 0.4196], ["N", 0.1667, 0.6667, 0.4079], ["N", 0.3333, 1.0, 0.4079], ["N", 0.1667, 0.1667, 0.4079], ["N", 0.3333, 0.5, 0.4079], ["N", 0.5, 0.8333, 0.4079], ["N", 0.5, 0.3333, 0.4079], ["N", 0.6667, 0.6667, 0.4079], ["N", 0.8333, 1.0, 0.4079], ["N", 0.6667, 0.1667, 0.4079], ["N", 0.8333, 0.5, 0.4079], ["N", 0.0, 0.8333, 0.4079], ["N", 1.0, 0.3333, 0.4079], ["Ga", 0.1667, 0.6667, 0.3719], ["Ga", 0.3333, 1.0, 0.3719], ["Ga", 0.1667, 0.1667, 0.3719], ["Ga", 0.3333, 0.5, 0.3719], ["Ga", 0.5, 0.8333, 0.3719], ["Ga", 0.5, 0.3333, 0.3719], ["Ga", 0.6667, 0.6667, 0.3719], ["Ga", 0.8333, 1.0, 0.3719], ["Ga", 0.6667, 0.1667, 0.3719], ["Ga", 0.8333, 0.5, 0.3719], ["Ga", 0.0, 0.8333, 0.3719], ["Ga", 1.0, 0.3333, 0.3719], ["N", 0.0, 0.5, 0.3602], ["N", 0.1667, 0.8333, 0.3602], ["N", 0.0, 0.0, 0.3602], ["N", 0.1667, 0.3333, 0.3602], ["N", 0.3333, 0.6667, 0.3602], ["N", 0.3333, 0.1667, 0.3602], ["N", 0.5, 0.5, 0.3602], ["N", 0.6667, 0.8333, 0.3602], ["N", 0.5, 0.0, 0.3602], ["N", 0.6667, 0.3333, 0.3602], ["N", 0.8333, 0.6667, 0.3602], ["N", 0.8333, 0.1667, 0.3602], ["Ga", 0.0, 0.5, 0.3243], ["Ga", 0.1667, 0.8333, 0.3243], ["Ga", 0.0, 0.0, 0.3243], ["Ga", 0.1667, 0.3333, 0.3243], ["Ga", 0.3333, 0.6667, 0.3243], ["Ga", 0.3333, 0.1667, 0.3243], ["Ga", 0.5, 0.5, 0.3243], ["Ga", 0.6667, 0.8333, 0.3243], ["Ga", 0.5, 0.0, 0.3243], ["Ga", 0.6667, 0.3333, 0.3243], ["Ga", 0.8333, 0.6667, 0.3243], ["Ga", 0.8333, 0.1667, 0.3243], ["N", 0.1667, 0.6667, 0.3125], ["N", 0.3333, 1.0, 0.3125], ["N", 0.1667, 0.1667, 0.3125], ["N", 0.3333, 0.5, 0.3125], ["N", 0.5, 0.8333, 0.3125], ["N", 0.5, 0.3333, 0.3125], ["N", 0.6667, 0.6667, 0.3125], ["N", 0.8333, 1.0, 0.3125], ["N", 0.6667, 0.1667, 0.3125], ["N", 0.8333, 0.5, 0.3125], ["N", 0.0, 0.8333, 0.3125], ["N", 1.0, 0.3333, 0.3125], ["H", 0.3333, 1.0, 0.2938], ["H", 0.1667, 0.1667, 0.2938], ["H", 0.3333, 0.5, 0.2938], ["H", 0.5, 0.8333, 0.2938], ["H", 0.6667, 0.6667, 0.2938], ["H", 0.6667, 0.1667, 0.2938], ["H", 0.8333, 0.5, 0.2938], ["H", 0.0, 0.8333, 0.2938], ["H", 1.0, 0.3333, 0.2938], ["Ga", 0.9787, 0.4829, 0.9993], ["Ga", 0.1616, 0.8293, 0.0052], ["Ga", 0.0062, 0.011, 0.0079], ["Ga", 0.175, 0.3379, 0.001], ["Ga", 0.3345, 0.6622, 0.9953], ["Ga", 0.3194, 0.1479, 0.9984], ["Ga", 0.5088, 0.4972, 0.9943], ["Ga", 0.6699, 0.8387, 0.9982], ["Ga", 0.4941, 0.9961, 0.9996], ["Ga", 0.6792, 0.3292, 0.9994], ["Ga", 0.8404, 0.6765, 0.001], ["Ga", 0.8392, 0.1922, 0.0011], ["N", 0.1583, 0.6575, 0.0084], ["N", 0.3292, 0.9929, 0.0128], ["N", 0.1736, 0.173, 0.014], ["N", 0.3448, 0.5048, 0.0101], ["N", 0.4979, 0.8298, 0.0101], ["N", 0.4991, 0.322, 0.0082], ["N", 0.6693, 0.6709, 0.0101], ["N", 0.8365, 0.0122, 0.0104], ["N", 0.6606, 0.1584, 0.0132], ["N", 0.8295, 0.5061, 0.013], ["N", 0.003, 0.8416, 0.0142], ["N", 0.011, 0.3398, 0.0135], ["Ga", 0.1664, 0.663, 0.0471], ["Ga", 0.3348, 0.0013, 0.0485], ["Ga", 0.1703, 0.1702, 0.0493], ["Ga", 0.3368, 0.5021, 0.0463], ["Ga", 0.4991, 0.8323, 0.0465], ["Ga", 0.5003, 0.3327, 0.0458], ["Ga", 0.6654, 0.666, 0.0466], ["Ga", 0.8306, 0.0011, 0.0481], ["Ga", 0.6651, 0.1657, 0.0483], ["Ga", 0.8326, 0.5002, 0.0483], ["Ga", 0.9992, 0.8323, 0.0499], ["Ga", 0.0019, 0.334, 0.0486], ["N", 0.0, 0.5, 0.0594], ["N", 0.1667, 0.8333, 0.0594], ["N", 0.0, 0.0, 0.0594], ["N", 0.1667, 0.3333, 0.0594], ["N", 0.3333, 0.6667, 0.0594], ["N", 0.3333, 0.1667, 0.0594], ["N", 0.5, 0.5, 0.0594], ["N", 0.6667, 0.8333, 0.0594], ["N", 0.5, 0.0, 0.0594], ["N", 0.6667, 0.3333, 0.0594], ["N", 0.8333, 0.6667, 0.0594], ["N", 0.8333, 0.1667, 0.0594], ["Ga", 0.0, 0.5, 0.0953], ["Ga", 0.1667, 0.8333, 0.0953], ["Ga", 0.0, 0.0, 0.0953], ["Ga", 0.1667, 0.3333, 0.0953], ["Ga", 0.3333, 0.6667, 0.0953], ["Ga", 0.3333, 0.1667, 0.0953], ["Ga", 0.5, 0.5, 0.0953], ["Ga", 0.6667, 0.8333, 0.0953], ["Ga", 0.5, 0.0, 0.0953], ["Ga", 0.6667, 0.3333, 0.0953], ["Ga", 0.8333, 0.6667, 0.0953], ["Ga", 0.8333, 0.1667, 0.0953], ["N", 0.1667, 0.6667, 0.1071], ["N", 0.3333, 1.0, 0.1071], ["N", 0.1667, 0.1667, 0.1071], ["N", 0.3333, 0.5, 0.1071], ["N", 0.5, 0.8333, 0.1071], ["N", 0.5, 0.3333, 0.1071], ["N", 0.6667, 0.6667, 0.1071], ["N", 0.8333, 1.0, 0.1071], ["N", 0.6667, 0.1667, 0.1071], ["N", 0.8333, 0.5, 0.1071], ["N", 0.0, 0.8333, 0.1071], ["N", 1.0, 0.3333, 0.1071], ["Ga", 0.1667, 0.6667, 0.143], ["Ga", 0.3333, 1.0, 0.143], ["Ga", 0.1667, 0.1667, 0.143], ["Ga", 0.3333, 0.5, 0.143], ["Ga", 0.5, 0.8333, 0.143], ["Ga", 0.5, 0.3333, 0.143], ["Ga", 0.6667, 0.6667, 0.143], ["Ga", 0.8333, 1.0, 0.143], ["Ga", 0.6667, 0.1667, 0.143], ["Ga", 0.8333, 0.5, 0.143], ["Ga", 0.0, 0.8333, 0.143], ["Ga", 1.0, 0.3333, 0.143], ["N", 0.0, 0.5, 0.1547], ["N", 0.1667, 0.8333, 0.1547], ["N", 0.0, 0.0, 0.1547], ["N", 0.1667, 0.3333, 0.1547], ["N", 0.3333, 0.6667, 0.1547], ["N", 0.3333, 0.1667, 0.1547], ["N", 0.5, 0.5, 0.1547], ["N", 0.6667, 0.8333, 0.1547], ["N", 0.5, 0.0, 0.1547], ["N", 0.6667, 0.3333, 0.1547], ["N", 0.8333, 0.6667, 0.1547], ["N", 0.8333, 0.1667, 0.1547], ["Ga", 0.0, 0.5, 0.1907], ["Ga", 0.1667, 0.8333, 0.1907], ["Ga", 0.0, 0.0, 0.1907], ["Ga", 0.1667, 0.3333, 0.1907], ["Ga", 0.3333, 0.6667, 0.1907], ["Ga", 0.3333, 0.1667, 0.1907], ["Ga", 0.5, 0.5, 0.1907], ["Ga", 0.6667, 0.8333, 0.1907], ["Ga", 0.5, 0.0, 0.1907], ["Ga", 0.6667, 0.3333, 0.1907], ["Ga", 0.8333, 0.6667, 0.1907], ["Ga", 0.8333, 0.1667, 0.1907], ["N", 0.1667, 0.6667, 0.2024], ["N", 0.3333, 1.0, 0.2024], ["N", 0.1667, 0.1667, 0.2024], ["N", 0.3333, 0.5, 0.2024], ["N", 0.5, 0.8333, 0.2024], ["N", 0.5, 0.3333, 0.2024], ["N", 0.6667, 0.6667, 0.2024], ["N", 0.8333, 1.0, 0.2024], ["N", 0.6667, 0.1667, 0.2024], ["N", 0.8333, 0.5, 0.2024], ["N", 0.0, 0.8333, 0.2024], ["N", 1.0, 0.3333, 0.2024], ["H", 0.3333, 1.0, 0.2211], ["H", 0.1667, 0.1667, 0.2211], ["H", 0.3333, 0.5, 0.2211], ["H", 0.5, 0.8333, 0.2211], ["H", 0.6667, 0.6667, 0.2211], ["H", 0.6667, 0.1667, 0.2211], ["H", 0.8333, 0.5, 0.2211], ["H", 0.0, 0.8333, 0.2211], ["H", 1.0, 0.3333, 0.2211], ["O", 0.7736, 0.7233, 0.9264], ["La", 0.4243, 0.8814, 0.6883], ["Sr", 0.9652, 0.0948, 0.7361], ["O", 0.0165, 0.9561, 0.9075], ["Sr", 0.0513, 0.504, 0.682], ["O", 0.206, 0.7719, 0.6695], ["La", 0.8136, 0.7926, 0.8826], ["N", 0.1744, 0.2217, 0.6122], ["O", 0.3408, 0.1971, 0.5513], ["O", 0.0211, 0.5587, 0.6073], ["N", 0.922, 0.9944, 0.7844], ["O", 0.4136, 0.645, 0.6053], ["O", 0.2221, 0.0722, 0.9685], ["La", 0.9453, 0.4794, 0.5684], ["Sr", 0.537, 0.8525, 0.7462], ["O", 0.6767, 0.6597, 0.7355], ["O", 0.4288, 0.9382, 0.5492], ["O", 0.1626, 0.4216, 0.8124], ["La", 0.6973, 0.0753, 0.9481], ["N", 0.6031, 0.2786, 0.763], ["O", 0.6043, 0.8459, 0.6701], ["Sr", 0.2144, 0.2781, 0.6802], ["N", 0.6514, 0.6501, 0.7977], ["La", 0.7916, 0.5395, 0.9443], ["N", 0.6499, 0.365, 0.7112], ["N", 0.808, 0.9847, 0.8575], ["O", 0.4756, 0.4257, 0.664], ["O", 0.9707, 0.5494, 0.9252], ["Sr", 0.3372, 0.1029, 0.6426], ["Sr", 0.1462, 0.2316, 0.7861], ["O", 0.0109, 0.0443, 0.6688], ["O", 0.8375, 0.3113, 0.6591], ["La", 0.838, 0.6044, 0.7163], ["O", 0.5289, 0.0873, 0.66], ["N", 0.3205, 0.3149, 0.7495], ["O", 0.7367, 0.0378, 0.7204], ["O", 0.0075, 0.5489, 0.7268], ["Sr", 0.0383, 0.6009, 0.8839], ["O", 0.8487, 0.6085, 0.6745], ["La", 0.3221, 0.2857, 0.9454], ["O", 0.3918, 0.6807, 0.7115], ["N", 0.0022, 0.9971, 0.5537], ["La", 0.4447, 0.7374, 0.5685], ["O", 0.1979, 0.4816, 0.6505], ["Sr", 0.3993, 0.6443, 0.8021], ["O", 0.3311, 0.6631, 0.9613], ["Sr", 0.6904, 0.0932, 0.5642], ["O", 0.8747, 0.6568, 0.8613], ["O", 0.5513, 0.9307, 0.5963], ["La", 0.8655, 0.7817, 0.7685], ["Sr", 0.2508, 0.7018, 0.629], ["Sr", 0.6271, 0.1608, 0.7973], ["Sr", 0.3046, 0.5189, 0.8825], ["Sr", 0.3146, 0.8313, 0.9364], ["N", 0.701, 0.3264, 0.5528], ["Sr", 0.1724, 0.7711, 0.7488], ["O", 0.4839, 0.0124, 0.9664], ["Sr", 0.1218, 0.2393, 0.5693], ["O", 0.2904, 0.724, 0.892], ["Sr", 0.6513, 0.14, 0.6229], ["O", 0.1712, 0.3184, 0.968], ["O", 0.0523, 0.3897, 0.8758], ["O", 0.1554, 0.9032, 0.6204], ["La", 0.5525, 0.4604, 0.763], ["Sr", 0.0672, 0.4046, 0.9405], ["O", 0.9174, 0.2728, 0.5807], ["O", 0.5596, 0.6831, 0.8909], ["Sr", 0.5373, 0.8788, 0.8805], ["La", 0.6409, 0.3493, 0.671], ["Sr", 0.3629, 0.4439, 0.628], ["La", 0.5361, 0.3603, 0.5718], ["Sr", 0.8025, 0.5625, 0.8216], ["O", 0.0014, 0.3029, 0.761], ["O", 0.2674, 0.6389, 0.7686], ["La", 0.8179, 0.0929, 0.6772], ["O", 0.0278, 0.2822, 0.7024], ["N", 0.8345, 0.3344, 0.9751], ["La", 0.0271, 0.4797, 0.7866], ["O", 0.5645, 0.9089, 0.7973], ["O", 0.7029, 0.874, 0.9646], ["Sr", 0.9399, 0.682, 0.6324], ["O", 0.9766, 0.6675, 0.785], ["O", 0.9125, 0.1288, 0.9335], ["N", 0.5324, 0.4886, 0.9597], ["O", 0.3887, 0.9458, 0.7292], ["Sr", 0.0959, 0.9025, 0.6886], ["O", 0.6641, 0.8625, 0.5488], ["O", 0.9166, 0.7184, 0.9697], ["Sr", 0.6332, 0.8222, 0.6271], ["La", 0.4214, 0.1775, 0.7288], ["Sr", 0.0, 0.3322, 0.6246], ["La", 0.9503, 0.9321, 0.9457], ["Sr", 0.5571, 0.6363, 0.6929], ["O", 0.4836, 0.2025, 0.6035], ["La", 0.8193, 0.7964, 0.5676], ["O", 0.0088, 0.8521, 0.7306], ["O", 0.3051, 0.1209, 0.6894], ["Sr", 0.0132, 0.1636, 0.894], ["Sr", 0.9549, 0.272, 0.8402], ["Sr", 0.2125, 0.4714, 0.7345], ["Sr", 0.2838, 0.0039, 0.5796], ["La", 0.5479, 0.6874, 0.9361], ["O", 0.8356, 0.3564, 0.8149], ["O", 0.8238, 0.0671, 0.6328], ["N", 0.1586, 0.5024, 0.5378], ["O", 0.5079, 0.543, 0.5508], ["La", 0.005, 0.0155, 0.626], ["O", 0.8173, 0.7807, 0.6099], ["O", 0.2384, 0.3558, 0.9145], ["La", 0.7492, 0.8989, 0.8153], ["O", 0.5537, 0.9152, 0.9221], ["O", 0.881, 0.6502, 0.5485], ["Sr", 0.8019, 0.2825, 0.7342]]}, "structure_after_r2scan": {"lattice_angstrom": [[9.567, 5.524, 0.0], [-9.567, 5.524, 0.0], [0.0, 0.0, 54.488]], "sites_fractional": [["Ga", 0.0174, 0.5021, 0.5132], ["Ga", 0.1658, 0.8405, 0.5089], ["Ga", 0.0042, 0.002, 0.5201], ["Ga", 0.1682, 0.3542, 0.5148], ["Ga", 0.3126, 0.6478, 0.5142], ["Ga", 0.3345, 0.179, 0.5176], ["Ga", 0.5065, 0.5075, 0.5176], ["Ga", 0.6637, 0.8321, 0.5156], ["Ga", 0.4777, 0.9809, 0.5169], ["Ga", 0.6725, 0.3304, 0.5193], ["Ga", 0.8434, 0.6592, 0.5157], ["Ga", 0.8288, 0.1614, 0.5076], ["N", 0.1675, 0.6767, 0.5006], ["N", 0.3312, 0.01, 0.5032], ["N", 0.1652, 0.1763, 0.5055], ["N", 0.3421, 0.5008, 0.5018], ["N", 0.4895, 0.8211, 0.504], ["N", 0.5078, 0.3389, 0.5051], ["N", 0.6765, 0.6694, 0.5046], ["N", 0.8343, 0.9964, 0.5035], ["N", 0.6549, 0.1531, 0.5046], ["N", 0.8407, 0.4925, 0.5036], ["N", 0.9978, 0.836, 0.503], ["N", 0.9941, 0.3273, 0.5008], ["Ga", 0.1672, 0.6675, 0.4655], ["Ga", 0.3349, 0.0036, 0.4671], ["Ga", 0.1662, 0.1678, 0.469], ["Ga", 0.3357, 0.4999, 0.4668], ["Ga", 0.4987, 0.8315, 0.468], ["Ga", 0.5012, 0.335, 0.469], ["Ga", 0.6674, 0.6661, 0.4684], ["Ga", 0.8341, 0.997, 0.4673], ["Ga", 0.6625, 0.1657, 0.4677], ["Ga", 0.8334, 0.4984, 0.468], ["Ga", 0.9976, 0.8337, 0.4672], ["Ga", 0.0009, 0.3336, 0.4656], ["N", 0.0, 0.5, 0.4555], ["N", 0.1667, 0.8333, 0.4555], ["N", 0.0, 0.0, 0.4555], ["N", 0.1667, 0.3333, 0.4555], ["N", 0.3333, 0.6667, 0.4555], ["N", 0.3333, 0.1667, 0.4555], ["N", 0.5, 0.5, 0.4555], ["N", 0.6667, 0.8333, 0.4555], ["N", 0.5, 0.0, 0.4555], ["N", 0.6667, 0.3333, 0.4555], ["N", 0.8333, 0.6667, 0.4555], ["N", 0.8333, 0.1667, 0.4555], ["Ga", 0.0, 0.5, 0.4196], ["Ga", 0.1667, 0.8333, 0.4196], ["Ga", 0.0, 0.0, 0.4196], ["Ga", 0.1667, 0.3333, 0.4196], ["Ga", 0.3333, 0.6667, 0.4196], ["Ga", 0.3333, 0.1667, 0.4196], ["Ga", 0.5, 0.5, 0.4196], ["Ga", 0.6667, 0.8333, 0.4196], ["Ga", 0.5, 0.0, 0.4196], ["Ga", 0.6667, 0.3333, 0.4196], ["Ga", 0.8333, 0.6667, 0.4196], ["Ga", 0.8333, 0.1667, 0.4196], ["N", 0.1667, 0.6667, 0.4079], ["N", 0.3333, 1.0, 0.4079], ["N", 0.1667, 0.1667, 0.4079], ["N", 0.3333, 0.5, 0.4079], ["N", 0.5, 0.8333, 0.4079], ["N", 0.5, 0.3333, 0.4079], ["N", 0.6667, 0.6667, 0.4079], ["N", 0.8333, 1.0, 0.4079], ["N", 0.6667, 0.1667, 0.4079], ["N", 0.8333, 0.5, 0.4079], ["N", 0.0, 0.8333, 0.4079], ["N", 1.0, 0.3333, 0.4079], ["Ga", 0.1667, 0.6667, 0.3719], ["Ga", 0.3333, 1.0, 0.3719], ["Ga", 0.1667, 0.1667, 0.3719], ["Ga", 0.3333, 0.5, 0.3719], ["Ga", 0.5, 0.8333, 0.3719], ["Ga", 0.5, 0.3333, 0.3719], ["Ga", 0.6667, 0.6667, 0.3719], ["Ga", 0.8333, 1.0, 0.3719], ["Ga", 0.6667, 0.1667, 0.3719], ["Ga", 0.8333, 0.5, 0.3719], ["Ga", 0.0, 0.8333, 0.3719], ["Ga", 1.0, 0.3333, 0.3719], ["N", 0.0, 0.5, 0.3602], ["N", 0.1667, 0.8333, 0.3602], ["N", 0.0, 0.0, 0.3602], ["N", 0.1667, 0.3333, 0.3602], ["N", 0.3333, 0.6667, 0.3602], ["N", 0.3333, 0.1667, 0.3602], ["N", 0.5, 0.5, 0.3602], ["N", 0.6667, 0.8333, 0.3602], ["N", 0.5, 0.0, 0.3602], ["N", 0.6667, 0.3333, 0.3602], ["N", 0.8333, 0.6667, 0.3602], ["N", 0.8333, 0.1667, 0.3602], ["Ga", 0.0, 0.5, 0.3243], ["Ga", 0.1667, 0.8333, 0.3243], ["Ga", 0.0, 0.0, 0.3243], ["Ga", 0.1667, 0.3333, 0.3243], ["Ga", 0.3333, 0.6667, 0.3243], ["Ga", 0.3333, 0.1667, 0.3243], ["Ga", 0.5, 0.5, 0.3243], ["Ga", 0.6667, 0.8333, 0.3243], ["Ga", 0.5, 0.0, 0.3243], ["Ga", 0.6667, 0.3333, 0.3243], ["Ga", 0.8333, 0.6667, 0.3243], ["Ga", 0.8333, 0.1667, 0.3243], ["N", 0.1667, 0.6667, 0.3125], ["N", 0.3333, 1.0, 0.3125], ["N", 0.1667, 0.1667, 0.3125], ["N", 0.3333, 0.5, 0.3125], ["N", 0.5, 0.8333, 0.3125], ["N", 0.5, 0.3333, 0.3125], ["N", 0.6667, 0.6667, 0.3125], ["N", 0.8333, 1.0, 0.3125], ["N", 0.6667, 0.1667, 0.3125], ["N", 0.8333, 0.5, 0.3125], ["N", 0.0, 0.8333, 0.3125], ["N", 1.0, 0.3333, 0.3125], ["H", 0.3333, 1.0, 0.2938], ["H", 0.1667, 0.1667, 0.2938], ["H", 0.3333, 0.5, 0.2938], ["H", 0.5, 0.8333, 0.2938], ["H", 0.6667, 0.6667, 0.2938], ["H", 0.6667, 0.1667, 0.2938], ["H", 0.8333, 0.5, 0.2938], ["H", 0.0, 0.8333, 0.2938], ["H", 1.0, 0.3333, 0.2938], ["Ga", 0.9767, 0.4819, 0.9989], ["Ga", 0.1575, 0.8299, 0.0041], ["Ga", 0.0234, 0.0141, 0.0008], ["Ga", 0.1702, 0.3374, 0.0013], ["Ga", 0.3324, 0.662, 0.9953], ["Ga", 0.3188, 0.1503, 0.0019], ["Ga", 0.5035, 0.4915, 0.9949], ["Ga", 0.6684, 0.8358, 0.9977], ["Ga", 0.4915, 0.9978, 0.9996], ["Ga", 0.6784, 0.3258, 0.9991], ["Ga", 0.8364, 0.6733, 0.0013], ["Ga", 0.8383, 0.1881, 0.9996], ["N", 0.1574, 0.6586, 0.0083], ["N", 0.326, 0.9912, 0.0132], ["N", 0.174, 0.1775, 0.0149], ["N", 0.3415, 0.5037, 0.0103], ["N", 0.4974, 0.8311, 0.0098], ["N", 0.4998, 0.3204, 0.0093], ["N", 0.6647, 0.6671, 0.0102], ["N", 0.8434, 0.0106, 0.0081], ["N", 0.6614, 0.1565, 0.013], ["N", 0.8276, 0.5035, 0.013], ["N", 0.9988, 0.8388, 0.0138], ["N", 0.0063, 0.3386, 0.0135], ["Ga", 0.1658, 0.6635, 0.0466], ["Ga", 0.3339, 1.0, 0.0487], ["Ga", 0.1673, 0.1684, 0.0493], ["Ga", 0.3359, 0.5013, 0.0462], ["Ga", 0.4994, 0.8326, 0.0462], ["Ga", 0.5007, 0.3327, 0.0462], ["Ga", 0.665, 0.6661, 0.0465], ["Ga", 0.8347, 0.0019, 0.0462], ["Ga", 0.6658, 0.1654, 0.048], ["Ga", 0.8325, 0.5003, 0.048], ["Ga", 0.9989, 0.8338, 0.0489], ["Ga", 0.001, 0.3337, 0.0483], ["N", 0.0, 0.5, 0.0594], ["N", 0.1667, 0.8333, 0.0594], ["N", 0.0, 0.0, 0.0594], ["N", 0.1667, 0.3333, 0.0594], ["N", 0.3333, 0.6667, 0.0594], ["N", 0.3333, 0.1667, 0.0594], ["N", 0.5, 0.5, 0.0594], ["N", 0.6667, 0.8333, 0.0594], ["N", 0.5, 0.0, 0.0594], ["N", 0.6667, 0.3333, 0.0594], ["N", 0.8333, 0.6667, 0.0594], ["N", 0.8333, 0.1667, 0.0594], ["Ga", 0.0, 0.5, 0.0953], ["Ga", 0.1667, 0.8333, 0.0953], ["Ga", 0.0, 0.0, 0.0953], ["Ga", 0.1667, 0.3333, 0.0953], ["Ga", 0.3333, 0.6667, 0.0953], ["Ga", 0.3333, 0.1667, 0.0953], ["Ga", 0.5, 0.5, 0.0953], ["Ga", 0.6667, 0.8333, 0.0953], ["Ga", 0.5, 0.0, 0.0953], ["Ga", 0.6667, 0.3333, 0.0953], ["Ga", 0.8333, 0.6667, 0.0953], ["Ga", 0.8333, 0.1667, 0.0953], ["N", 0.1667, 0.6667, 0.1071], ["N", 0.3333, 1.0, 0.1071], ["N", 0.1667, 0.1667, 0.1071], ["N", 0.3333, 0.5, 0.1071], ["N", 0.5, 0.8333, 0.1071], ["N", 0.5, 0.3333, 0.1071], ["N", 0.6667, 0.6667, 0.1071], ["N", 0.8333, 1.0, 0.1071], ["N", 0.6667, 0.1667, 0.1071], ["N", 0.8333, 0.5, 0.1071], ["N", 0.0, 0.8333, 0.1071], ["N", 1.0, 0.3333, 0.1071], ["Ga", 0.1667, 0.6667, 0.143], ["Ga", 0.3333, 1.0, 0.143], ["Ga", 0.1667, 0.1667, 0.143], ["Ga", 0.3333, 0.5, 0.143], ["Ga", 0.5, 0.8333, 0.143], ["Ga", 0.5, 0.3333, 0.143], ["Ga", 0.6667, 0.6667, 0.143], ["Ga", 0.8333, 1.0, 0.143], ["Ga", 0.6667, 0.1667, 0.143], ["Ga", 0.8333, 0.5, 0.143], ["Ga", 0.0, 0.8333, 0.143], ["Ga", 1.0, 0.3333, 0.143], ["N", 0.0, 0.5, 0.1547], ["N", 0.1667, 0.8333, 0.1547], ["N", 0.0, 0.0, 0.1547], ["N", 0.1667, 0.3333, 0.1547], ["N", 0.3333, 0.6667, 0.1547], ["N", 0.3333, 0.1667, 0.1547], ["N", 0.5, 0.5, 0.1547], ["N", 0.6667, 0.8333, 0.1547], ["N", 0.5, 0.0, 0.1547], ["N", 0.6667, 0.3333, 0.1547], ["N", 0.8333, 0.6667, 0.1547], ["N", 0.8333, 0.1667, 0.1547], ["Ga", 0.0, 0.5, 0.1907], ["Ga", 0.1667, 0.8333, 0.1907], ["Ga", 0.0, 0.0, 0.1907], ["Ga", 0.1667, 0.3333, 0.1907], ["Ga", 0.3333, 0.6667, 0.1907], ["Ga", 0.3333, 0.1667, 0.1907], ["Ga", 0.5, 0.5, 0.1907], ["Ga", 0.6667, 0.8333, 0.1907], ["Ga", 0.5, 0.0, 0.1907], ["Ga", 0.6667, 0.3333, 0.1907], ["Ga", 0.8333, 0.6667, 0.1907], ["Ga", 0.8333, 0.1667, 0.1907], ["N", 0.1667, 0.6667, 0.2024], ["N", 0.3333, 1.0, 0.2024], ["N", 0.1667, 0.1667, 0.2024], ["N", 0.3333, 0.5, 0.2024], ["N", 0.5, 0.8333, 0.2024], ["N", 0.5, 0.3333, 0.2024], ["N", 0.6667, 0.6667, 0.2024], ["N", 0.8333, 1.0, 0.2024], ["N", 0.6667, 0.1667, 0.2024], ["N", 0.8333, 0.5, 0.2024], ["N", 0.0, 0.8333, 0.2024], ["N", 1.0, 0.3333, 0.2024], ["H", 0.3333, 1.0, 0.2211], ["H", 0.1667, 0.1667, 0.2211], ["H", 0.3333, 0.5, 0.2211], ["H", 0.5, 0.8333, 0.2211], ["H", 0.6667, 0.6667, 0.2211], ["H", 0.6667, 0.1667, 0.2211], ["H", 0.8333, 0.5, 0.2211], ["H", 0.0, 0.8333, 0.2211], ["H", 1.0, 0.3333, 0.2211], ["O", 0.7423, 0.6848, 0.9252], ["La", 0.4038, 0.8603, 0.6891], ["Sr", 0.957, 0.0629, 0.7354], ["O", 0.9816, 0.9266, 0.9058], ["Sr", 0.0222, 0.4761, 0.6813], ["O", 0.1839, 0.7483, 0.6691], ["La", 0.7745, 0.7496, 0.8812], ["N", 0.1585, 0.1957, 0.6119], ["O", 0.3357, 0.1966, 0.5511], ["O", 0.9977, 0.5321, 0.6078], ["N", 0.8974, 0.9643, 0.7839], ["O", 0.394, 0.617, 0.6054], ["O", 0.1528, 0.0344, 0.9745], ["La", 0.9375, 0.4651, 0.5689], ["Sr", 0.5235, 0.8301, 0.7466], ["O", 0.6445, 0.6224, 0.7363], ["O", 0.4166, 0.9259, 0.5485], ["O", 0.1344, 0.399, 0.8136], ["La", 0.6595, 0.0384, 0.9464], ["N", 0.5937, 0.2983, 0.7638], ["O", 0.5822, 0.8229, 0.67], ["Sr", 0.1969, 0.2468, 0.6838], ["N", 0.6191, 0.6397, 0.7996], ["La", 0.7857, 0.5217, 0.9442], ["N", 0.642, 0.3124, 0.7077], ["N", 0.7678, 0.9521, 0.8595], ["O", 0.4488, 0.4007, 0.6669], ["O", 0.9857, 0.5597, 0.926], ["Sr", 0.312, 0.0649, 0.6445], ["Sr", 0.1157, 0.2046, 0.7858], ["O", 0.9893, 0.0178, 0.6696], ["O", 0.8187, 0.2867, 0.6565], ["La", 0.7991, 0.5467, 0.7197], ["O", 0.5079, 0.0568, 0.6591], ["N", 0.2805, 0.2767, 0.747], ["O", 0.7229, 0.0021, 0.7202], ["O", 0.9902, 0.5196, 0.7286], ["Sr", 0.0107, 0.5695, 0.882], ["O", 0.8312, 0.5805, 0.6772], ["La", 0.2995, 0.2673, 0.947], ["O", 0.3728, 0.6624, 0.7126], ["N", 0.007, 0.9836, 0.554], ["La", 0.4352, 0.7189, 0.5695], ["O", 0.1726, 0.4595, 0.65], ["Sr", 0.3677, 0.6328, 0.8036], ["O", 0.323, 0.6545, 0.9617], ["Sr", 0.6731, 0.0785, 0.5651], ["O", 0.8384, 0.6124, 0.8612], ["O", 0.5402, 0.9054, 0.5961], ["La", 0.8428, 0.7537, 0.768], ["Sr", 0.2321, 0.6796, 0.6293], ["Sr", 0.6074, 0.1499, 0.7944], ["Sr", 0.2811, 0.4894, 0.8803], ["Sr", 0.2599, 0.7698, 0.9312], ["N", 0.691, 0.3175, 0.553], ["Sr", 0.1564, 0.7515, 0.7483], ["O", 0.4736, 0.0279, 0.9672], ["Sr", 0.118, 0.2285, 0.5696], ["O", 0.2608, 0.6918, 0.8883], ["Sr", 0.6331, 0.1141, 0.6233], ["O", 0.1486, 0.3029, 0.9686], ["O", 0.0244, 0.3546, 0.8786], ["O", 0.1376, 0.8742, 0.6192], ["La", 0.5035, 0.4442, 0.7651], ["Sr", 0.0407, 0.3731, 0.9383], ["O", 0.91, 0.2559, 0.5786], ["O", 0.528, 0.6535, 0.8897], ["Sr", 0.5125, 0.8527, 0.8786], ["La", 0.6271, 0.3288, 0.6687], ["Sr", 0.3399, 0.4188, 0.6302], ["La", 0.5275, 0.3495, 0.5736], ["Sr", 0.771, 0.5353, 0.82], ["O", 0.9775, 0.2728, 0.7615], ["O", 0.2374, 0.609, 0.7692], ["La", 0.7967, 0.0663, 0.6769], ["O", 0.9971, 0.2553, 0.7026], ["N", 0.8303, 0.3328, 0.9745], ["La", 0.9995, 0.4559, 0.7851], ["O", 0.5353, 0.8952, 0.7948], ["O", 0.681, 0.8516, 0.9636], ["Sr", 0.9227, 0.658, 0.6336], ["O", 0.9548, 0.6448, 0.7862], ["O", 0.8849, 0.1082, 0.9322], ["N", 0.5095, 0.4585, 0.9609], ["O", 0.381, 0.9317, 0.7309], ["Sr", 0.0602, 0.8611, 0.6895], ["O", 0.6622, 0.8572, 0.549], ["O", 0.8967, 0.703, 0.9691], ["Sr", 0.6164, 0.7958, 0.6276], ["La", 0.4133, 0.1609, 0.7277], ["Sr", 0.9817, 0.3062, 0.624], ["La", 0.9124, 0.9018, 0.9437], ["Sr", 0.5396, 0.6182, 0.6938], ["O", 0.4726, 0.1824, 0.6031], ["La", 0.8147, 0.7861, 0.5682], ["O", 0.9824, 0.8179, 0.7314], ["O", 0.2775, 0.0796, 0.69], ["Sr", 0.9503, 0.1125, 0.8906], ["Sr", 0.9298, 0.2544, 0.8396], ["Sr", 0.1853, 0.4479, 0.7341], ["Sr", 0.2607, 0.995, 0.5798], ["La", 0.5069, 0.6434, 0.9343], ["O", 0.8091, 0.3326, 0.8152], ["O", 0.8065, 0.0398, 0.6317], ["N", 0.1606, 0.5042, 0.5382], ["O", 0.508, 0.5383, 0.551], ["La", 0.9886, 0.9919, 0.6267], ["O", 0.7979, 0.7505, 0.61], ["O", 0.2773, 0.4001, 0.9198], ["La", 0.7186, 0.8815, 0.8135], ["O", 0.5129, 0.8796, 0.9209], ["O", 0.8832, 0.6463, 0.5482], ["Sr", 0.7959, 0.2449, 0.7318]]}, "definitions": "The barrier for holes is the channel's valence edge less the insulator's, and that for electrons is the insulator's conduction edge less the channel's. By our own rule, the glass's valence edge passes over one filled level for every 20 anions, which in oxides usually puts it 0.2 to 0.7 eV under the highest, and with nitrogen can put it further. Its conduction edge passes over up to as many empty levels that are spread over fewer than ten atoms.", "run_times": ["r²SCAN and HSE06 on the channel's crystal (4 atoms): 11 s on 16 vCPUs (Intel Xeon).", "melt, quench and vibrations of the glass with PET-MAD, 6 runs (94 atoms): 2,348 to 2,632 s each on 4 vCPUs (AMD EPYC).", "r²SCAN relaxation of the glass in the DFT code, 6 runs (94 atoms): 159 to 2,312 s each on 16 vCPUs (AMD EPYC, Intel Xeon).", "levels of the glass in the DFT code, once with HSE06 and twice with dielectric-dependent PBE0, 6 runs (94 atoms): 285 to 1,768 s each on 16 vCPUs (AMD EPYC, Intel Xeon).", "melt and quench of the insulator on the channel with PET-MAD, 10 runs (281 atoms): 845 to 4,415 s each on 16 vCPUs (AMD EPYC, Intel Xeon).", "r²SCAN relaxation of the stack in the DFT code, 10 runs (371 atoms): 680 to 1,372 s each on 16 vCPUs (AMD EPYC, Intel Xeon)."]}